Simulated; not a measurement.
{"formula": "Zr10Al3Sb3", "space_group": "P-62m", "property": "Bader charges", "method": {"name": "r²SCAN, with Bader's analysis of the density", "program": "our DFT code", "known_error": "In our tests on over 100 crystals, our DFT code's and VASP's mean charges of an element differed by 0.01 e in the median, and by about 0.3 e at most, in perchlorates, where our DFT code's match a calculation with all the electrons."}, "notes": ["Sites are numbered by element in the order of the structure's list, and are given only where an element's atoms differ by 0.05 e or more.", "A Bader charge is not an oxidation state: in a salt it's usually smaller, and in an alloy it also counts how the atoms share the space.", "Our own script averages the atoms' charges, and gives any maximum of the density on a bond between two like atoms of a non-metal or metalloid to those atoms.", "Electrons between the atoms, as in an electride, count as an atom's unless the density has a maximum there.", "The values leave out spin–orbit coupling."], "values": {"mean_charges_e": {"Zr": 0.97, "Al": -1.41, "Sb": -1.81}, "charges_of_unlike_sites_e": {"Zr1": 1.03, "Zr2": 0.97, "Zr3": 0.91}, "mean_basin_volumes_Å3": {"Zr": 18.5, "Al": 24.3, "Sb": 29.8}}, "structure": {"cell": {"a": 8.374, "c": 5.714}, "sites": [["Zr", "3f", 0.2498, 0, 0], ["Zr", "3g", 0.7547, 0, 0.5], ["Zr", "4h", "1/3", "2/3", 0.2432], ["Al", "3f", 0.611, 0, 0], ["Sb", "3g", 0.3961, 0, 0.5]], "relaxed_in": "r²SCAN", "starting_structure": "a calculated one from the Materials Project"}, "ground_state": {"method": "r²SCAN", "program": "our DFT code", "energy_above_hull_meV_per_atom": 29, "magnetic_order": "none"}, "notes_on_the_results": {"notes": ["The remaining notes are on the crystal's structure and ground state.", "An estimate puts this formula's other structure higher. It rests on a stored DFT result in our DFT code's r²SCAN+rVV10, shifted by a fit to the scale of our DFT code's r²SCAN. Only the shift depends on a structure that a learned potential relaxed."]}, "run_times": {"this_property": ["Our DFT code, r²SCAN single point with Bader charges (16 atoms, 324 k-points): 42 s on 4 vCPUs (AMD EPYC)."]}}